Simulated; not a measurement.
{"step": "cyclo[C(CH3)CH2CH2CH2CH]* → cyclo[C(CH3)CH2CH2CHCH]* + H*", "face": "HfSi(210)", "about": "Part of a network of reactions for the thermal atomic layer deposition of HfSi on itself. The slab was cut from the crystal at rev-vdW-DF2's lattice (a = 6.878, b = 3.778, c = 5.234 Å), and is 6.0 Å thick, with its lowest 42% of atoms held and Si outermost. In rev-vdW-DF2 it had the lowest surface energy of 39 endings of 9 low-index faces that aren't polar, each in its smallest cell, at chemical potentials midway between those of the film's equilibria with its two neighbouring solids. In rev-vdW-DF2's tests of this slab with Cl, CO and an adatom, a finer k-mesh than the energies' moved an energy of adsorption by up to 0.004 eV (0.2%), a wider cell (where the site was the same) by 0.009 eV (0.5%), and more held layers by 0.07 eV (4.1%), where the percentages are of those energies' mean size.", "method": "Plane-wave PAW DFT in our DFT code. rev-vdW-DF2 made the structures and vibrations, from starts that learned potentials proposed, and r²SCAN+rVV10, optB88-vdW and RPBE are single points on those structures. optB88-vdW is close kin to rev-vdW-DF2, so their agreement shows little, and RPBE has no dispersion, so it binds large fragments too weakly. A star marks what is adsorbed. Each fragment is alone in its cell on a clean face, where a film that grows is crowded and rough. Energies are electronic, with no zero-point energy unless they say so. The slab is Hf24Si24, with its lowest 20 atoms held, in a cell of 1.07 nm² by 25 Å, with a dipole correction. Its k-mesh is 2×2 shifted for structures and 3×3 for energies, which are extrapolated from a Gaussian smearing of 0.2 eV. Each energy had a search for lower electronic states. rev-vdW-DF2's also tested for a magnet, and the other methods have spin only where it found one. Wavenumbers are with the slab held still, so by the reduced mass the stretch of a bond to one of its atoms is too low, by up to about half where that atom is much the lighter. Reactants and products are each at their lowest found, and apart, from runs that aren't among those timed here. Free molecules and solids were relaxed in rev-vdW-DF2 too, in cells and meshes of their own, and each method has one cutoff for them and the slab. Atoms count as bonded within 1.22 times the sum of their covalent radii plus 0.1 Å, and hollows of different stacking aren't told apart.", "search": "The learned potential PET-MAD began 18 scans and 40 guesses with the bonds half made, and refined the lowest, which it also tried at 24 other places. Another learned potential climbed from 32 copies of the lowest tops. DFT tried 4 of the lowest paths, and a lower one may exist. Moves between sites and conformers are taken to be faster than the step. One calculator jumped between all these structures, which is the likely cause of any warning on its trajectory's energy.", "known_errors": ["Against 15 barriers of small molecules on Ru, Rh, Ir and NiAl, derived from measurements (three are those of functionals that match molecular beams, one of them RPBE), the mean absolute error was 0.41 eV (46% of the mean size) in rev-vdW-DF2, 0.50 (55%) in r²SCAN+rVV10, 0.35 (39%) in optB88-vdW and 0.16 (18%) in RPBE. On average rev-vdW-DF2 put the 7 from the gas 0.56 eV (77%) too low, the 5 splittings on the surface 0.29 eV (31%) too low and the 3 recombinations 0.28 eV (22%) too high. In rev-vdW-DF2, 29 differences between them of over 0.2 eV (0.87 on average) were 58% off, and 86% had the right sign. So rev-vdW-DF2 missed our pass mark (0.2 eV and 25%, with differences under 50% off and 85% right in sign). RPBE met it. Trends between faces are barely tested. No measured case had a halogen, a precursor or a large ligand, or was on Mo or a silicide.", "A random 162 steps were searched again on PET-MAD alone, about three times as hard and from another seed. In rev-vdW-DF2 its top was over 0.1 eV lower (about 14% of a typical barrier) in 24, and that much higher in 11. Only 10 of the lower ones were converged saddles that lead to the products, and those were at most 0.5 eV lower.", "As a test of the program alone, VASP made r²SCAN+rVV10 single points on the same structures for 1099 steps of smaller fragments without spin. Its barriers differed from our DFT code's by a mean 0.004 eV (0.6% of their mean size), and by at most 0.03."], "outcome": "The top is a saddle that was converged on DFT's forces, with a negative curvature along its mode. DFT relaxations from its two sides gave the structures before and after it. Those could stop at 0.05 eV/Å, so either may be a shelf and no true minimum.", "top_above_the_reactants_eV": {"rev-vdW-DF2": 0.9, "r²SCAN+rVV10": 0.96, "optB88-vdW": 0.96, "RPBE": 1.05, "range": "0.15 eV, 16% of their mean size (0.06 eV without RPBE)"}, "top_above_the_free_molecule_eV": {"rev-vdW-DF2": -0.04, "r²SCAN+rVV10": -0.04, "optB88-vdW": -0.05, "RPBE": 1.18, "range": "1.23 eV, 376% of their mean size (0.01 eV without RPBE)", "signs": "differ, but only by RPBE's"}, "reaction_energy_eV": {"rev-vdW-DF2": 0.45, "r²SCAN+rVV10": 0.48, "optB88-vdW": 0.51, "RPBE": 0.7, "range": "0.25 eV, 47% of their mean size (0.06 eV without RPBE)", "signs": "agree"}, "rates": {"about": "By transition-state theory, at kT/h over the highest in free energy of the top and the two sides, with no tunnelling, diffusion or count of equivalent paths. Where two fragments meet, a constant is per site, and is to be multiplied by both coverages. The adsorbate's atoms vibrate harmonically on a rigid slab, with imaginary modes and those under 50 cm⁻¹ raised to that, which understates the entropy of what is loosely bound.", "°C": [200, 300, 400], "forward": {"rev-vdW-DF2_zero_point_change_to_the_top_eV": -0.18, "rev-vdW-DF2_prefactor_over_the_top_at_300_°C_per_s": "5.2e+12", "log10_rate_constant_per_s": {"rev-vdW-DF2": [5.0, 6.4, 7.4], "r²SCAN+rVV10": [4.4, 5.9, 7.0], "optB88-vdW": [4.3, 5.9, 6.9], "RPBE": [3.4, 5.1, 6.3], "range": [1.6, 1.3, 1.1], "range_without_RPBE": [0.7, 0.5, 0.5]}}, "backward": {"rev-vdW-DF2_zero_point_change_to_the_top_eV": -0.03, "rev-vdW-DF2_prefactor_over_the_top_at_300_°C_per_s": "2.1e+13", "log10_rate_constant_per_s": {"rev-vdW-DF2": [8.8, 9.7, 10.2], "r²SCAN+rVV10": [8.5, 9.4, 10.1], "optB88-vdW": [8.8, 9.6, 10.2], "RPBE": [9.9, 10.6, 11.0], "range": [1.4, 1.2, 0.9], "range_without_RPBE": [0.3, 0.3, 0.1]}}, "from_the_gas": {"about": "Of an ideal gas that is trapped at every collision, and then either leaves or takes this step, on 15 sites a nm².", "collisions_per_site_and_s_at_10_Pa": [8900.0, 8100.0, 7500.0], "log10_chance_per_collision": {"rev-vdW-DF2": [-2.7, -2.8, -2.9], "r²SCAN+rVV10": [-2.6, -2.8, -2.9], "optB88-vdW": [-2.6, -2.7, -2.8], "RPBE": [-15.6, -13.5, -12.0], "range": [13.0, 10.8, 9.2], "range_without_RPBE": [0.1, 0.1, 0.1]}}}, "in_rev-vdW-DF2": {"apart": {"cyclo[C(CH3)CH2CH2CH2CH]*": "C to 1 Hf", "cyclo[C(CH3)CH2CH2CHCH]*": "C to 1 Hf; C to 1 Si", "H*": "H to 2 Hf"}, "along_the_path": {"before": {"eV_against_the_top_on_the_structures_mesh": -0.88, "parting_C8–H10_Å": 1.1, "bonded": "no bond to the slab"}, "top": {"eV_against_the_top_on_the_structures_mesh": 0.0, "parting_C8–H10_Å": 1.75, "bonded": "C to 1 Hf (×2); H to 2 Hf"}, "after": {"eV_against_the_top_on_the_structures_mesh": -0.29, "parting_C8–H10_Å": 2.55, "bonded": "C to 1 Hf (×2); H to 2 Hf"}}, "at_the_top": {"bonds_to_the_slab_Å": {"C6–Hf(s)": [2.58], "C8–Hf(s)": [2.55], "H10–Hf(s)": [1.95, 2.27]}, "own_bonds_Å": {"C1–C5": 1.49, "C5–C6": 1.38, "C6–C8": 1.45, "C8–C11": 1.53, "C5–C14": 1.51, "C11–C14": 1.55}, "bader_charge_e": -0.55, "bader_charges_e": {"C1": 0.02, "C5": -0.04, "C6": -0.17, "C8": -0.18, "C11": 0.03, "C14": 0.02}, "work_function_eV": {"clean": 4.4, "with_it": 3.72}, "d_band_centre_of_the_bonded_atoms_when_clean_eV": 1.42, "largest_move_of_a_slab_atom_Å": 0.28, "wavenumbers_cm-1": "787i 32 65 82 87 161 171 179 255 303 324 481 579 648 726 765 832 846 882 922 937 975 1007 1023 1045 1123 1161 1197 1229 1237 1276 1320 1352 1400 1411 1420 1429 1466 1526 2897 2905 2920 2928 2939 2950 3002 3036 3082", "structure_Å": "C1 0.00 0.00 3.06; H2 -0.85 0.62 2.73; H3 0.92 0.39 2.58; H4 0.13 0.14 4.15; C5 -0.20 -1.44 2.75; C6 -1.37 -2.04 2.35; H7 -2.31 -1.50 2.25; C8 -1.21 -3.47 2.16; H9 -2.06 -4.11 2.40; H10 -1.47 -4.18 0.58; C11 0.14 -3.84 2.78; H12 -0.04 -4.38 3.73; H13 0.74 -4.51 2.15; C14 0.84 -2.48 3.06; H15 1.76 -2.34 2.47; H16 1.16 -2.39 4.12; Hf(s) -0.96 -2.45 -0.16; Hf(s) -3.04 -4.94 -0.87"}}, "notes": ["In RPBE the reactant lies above the free molecule at this structure, so that method's rates here mean little.", "No barrier was sought between the gas and its adsorbed state."], "run_times": ["a search for a fragment's poses with the learned potential PET-MAD (64 atoms): 332 s on 16 vCPUs (AMD EPYC).", "a search for a step's saddles with the learned potential PET-MAD (64 atoms): 1,130 s on 16 vCPUs (Intel Xeon).", "rev-vdW-DF2 search for a saddle and its ends in our DFT code, with the learned potential PET-MAD choosing the steps, 2 runs (64 atoms): 444 to 1,553 s each on 16 vCPUs (AMD EPYC, Intel Xeon).", "rev-vdW-DF2 relaxation of a slab in our DFT code (48 atoms): 69 s on 16 vCPUs (Intel Xeon).", "rev-vdW-DF2 single point on a slab in our DFT code, with a search for lower electronic states, 3 runs (48 to 64 atoms): 46 to 208 s each on 16 vCPUs (AMD EPYC).", "r²SCAN+rVV10 single point on a slab in our DFT code, with a search for lower electronic states, 2 runs (48 to 64 atoms): 94 to 149 s each on 16 vCPUs (AMD EPYC).", "optB88-vdW single point on a slab in our DFT code, with a search for lower electronic states, 2 runs (48 to 64 atoms): 54 to 55 s each on 16 vCPUs (AMD EPYC, Intel Xeon).", "RPBE single point on a slab in our DFT code, with a search for lower electronic states, 2 runs (48 to 64 atoms): 33 to 48 s each on 16 vCPUs (AMD EPYC, Intel Xeon).", "searches for saddles and their ends with a learned potential, and not DFT (64 atoms): 27 s on one shared H100.", "rev-vdW-DF2 force constants of an adsorbate by finite differences in our DFT code, 3 runs (64 atoms): 650 to 1,496 s each on 16 vCPUs (Intel Xeon)."]}